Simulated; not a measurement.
{"formula": "K4(H2P2O7)2·H2O", "space_group": "C2/c", "property": "point defect", "of": {"defect": "C on O's site", "site": ["O", "8f", 0.148, 0.2394, 0.0389]}, "method": {"name": "r²SCAN supercell at one k-point, searched from several starting structures in PBEsol, corrected for its size, and set against HSE06's band edges", "program": "VASP 6.6.1, with our DFT code for the band edges and the permittivity, and pydefect 0.10.1 for the correction", "known_error": "Twenty-four acceptors' levels were 0.26 eV from measured ones on average, and mostly too deep; formation energies were 0.5 eV off for Schottky and Frenkel pairs, nearly all in halides, and a like calculation of neutral oxygen vacancies was 0.8 eV off."}, "notes": ["Only the nearest neighbours are listed, so longer bonds may be left out.", "The remaining notes are on the crystal's structure and ground state.", "The gap in r²SCAN is typically 20 to 30% too narrow, by our tests."], "caution": "Some of these results are doubtful; see the notes after them.", "values": {"stable_charges": null, "transition_levels": null, "formation_energy_with_fermi_level_at_valence_band_top_eV": null, "formation_energy_with_fermi_level_in_mid_gap_eV": null}, "structure": {"cell": {"a": 18.031, "b": 6.925, "c": 14.262, "beta": 121.07}, "sites": [["K", "8f", 0.0164, 0.2233, 0.3961], ["K", "8f", 0.2232, 0.4079, 0.3711], ["H", "8f", 0.0494, 0.4122, 0.7868], ["H", "8f", 0.0911, 0.2983, 0.65], ["H", "8f", 0.1461, 0.2398, 0.9665], ["P", "8f", 0.1409, 0.0937, 0.7846], ["P", "8f", 0.1697, 0.4456, 0.0939], ["O", "4e", 0, 0.5009, 0.25], ["O", "8f", 0.0828, 0.1565, 0.6608], ["O", "8f", 0.1112, 0.4856, 0.1377], ["O", "8f", 0.1142, 0.1009, 0.3003], ["O", "8f", 0.148, 0.2394, 0.0389], ["O", "8f", 0.1444, 0.2548, 0.8581], ["O", "8f", 0.1751, 0.4044, 0.5224], ["O", "8f", 0.2354, 0.0826, 0.7962]], "relaxed_in": "r²SCAN", "starting_structure": "a calculated one from the Materials Project"}, "ground_state": {"method": "r²SCAN", "program": "our DFT code", "energy_above_hull_meV_per_atom": 14, "magnetic_order": "none"}, "notes_on_the_results": {"notes": ["Charges from +2 to −2 were calculated, in a supercell of 116 atoms whose images lie 9.7 Å apart. There, at one mean-value k-point, away from Γ, VASP relaxed 17 defect structures with PBEsol, and then, with r²SCAN, the best at each charge that the defect held. A relaxation stops, often at its first step in the second functional, once it is predicted to gain under 4 meV more in the first or 8 meV in the second, and that gain is counted. One that runs out of steps may have up to 50 meV left. The size correction (after Kumagai and Oba) uses a static permittivity of 5.0 to 5.6 by axis. Of two sites it is on the one that is lowest at a charge of −2, by 1.94 eV in PBEsol. Its other charges were started only there, and on another site its levels may differ. Of the eight sites that O has, only three were calculated.", "The band edges are HSE06's, by our DFT code, 7.1 eV apart. Aligned by the mean electrostatic potential, HSE06's valence-band top lies 0.83 eV below r²SCAN's, and its conduction-band bottom 0.28 eV above r²SCAN's, whose gap is 6.01 eV with the supercell's settings. Unless it is said below, a deep level stays put while those edges move, so its depth changes by that edge's shift.", "The defect's levels aren't settled, since at a charge of +2 a run didn't finish or didn't settle.", "The study goes on without counting those runs of the defect, so none of the numbers below is settled. The perfect crystal itself may gain by the distortion that one of the defect's states sets off. As the Fermi level rises through the gap, the defect's charge goes from +2 to +1, then 0, then −1, then −2. (+2/+1) lies 2.50 eV above the valence-band top and 4.61 eV below the conduction-band bottom. (+1/0) lies 3.76 eV above the valence-band top and 3.36 eV below the conduction-band bottom. (0/−1) lies 4.39 eV above the valence-band top and 2.73 eV below the conduction-band bottom. (−1/−2) lies 5.63 eV above the valence-band top and 1.49 eV below the conduction-band bottom.", "At a charge of −2, it has 1 H at 1.10 Å and 1 P at 1.62 Å, where O had 1 H at 1.02 Å and 1 P at 1.58 Å, and lies 0.5 Å off the site. At a charge of −1, with one unpaired electron and 78% of the atoms' spin on one C, it has 1 H at 1.10 Å and 1 P at 1.72 Å, where O had 1 H at 1.02 Å and 1 P at 1.58 Å, and lies 0.4 Å off the site, and one H atom has moved 1.4 Å off its site. At a charge of 0, it has 1 H at 1.09 Å and 1 P at 1.77 Å, where O had 1 H at 1.02 Å and 1 P at 1.58 Å, and lies 0.7 Å off the site, and one H atom has moved 1.4 Å off its site. At a charge of +1, with one unpaired electron and 68% of the atoms' spin on one C, it has 1 H at 1.09 Å and 1 P at 1.79 Å, where O had 1 H at 1.02 Å and 1 P at 1.58 Å, and lies 0.8 Å off the site, and one H atom has moved 1.2 Å off its site. At a charge of +2, it has 1 H at 1.09 Å, where O had 1 H at 1.02 Å and 1 P at 1.58 Å (of which 1 P is now 1.87 Å away), and lies 1.3 Å off the site, and 2 H atoms have moved 1.2 to 1.3 Å off their sites.", "Formation energy, not settled: 4.40 eV with the Fermi level in mid-gap (−1.66 eV at the valence-band top and 0.39 eV at the conduction-band bottom), under the conditions of growth that favour the defect most, with chemical potentials, counted from the elements at 0 K, of −0.02 eV for C and −2.04 eV for O, in equilibrium with H₂ gas at 1000 K and 1 bar, solid KPO₃ from the Materials Project, solid KH₂PO₄ from the Materials Project and solid CO₂ from the Materials Project. Where the energy is below zero, the defect would form until it had moved the Fermi level. These energies put the crystal 14 meV per atom above its competing phases of other formulas, which is within the functional's error, so it is taken as level with them, which narrows the chemical potentials' range or fixes them.", "At a charge of 0 the defect can capture a hole from the valence-band top, which frees 3.76 eV. Its luminescence isn't settled, since its levels aren't, so these numbers are only for information. The atoms then move, by 4.8 amu^½ Å in mass-weighted distance, and give 2.04 eV to phonons, so the emission peaks at 1.72 eV. Of that relaxation, 0.50 eV is the correction for the cell's size, mostly for the ions' polarisation beyond it. The motion and its forces are only those within the cell. By the forces that set off that motion, the phonons' mean energy is 91 meV, and so the Huang–Rhys factor is 22. That makes the band 1.02 eV wide at half its height in the cold, and 1.05 eV at 300 K. The two states' parabolas cross 0.36 eV up, which is the classical barrier to capture without light. Any error in HSE06's gap passes into these energies.", "At a charge of +2 at least one starting structure didn't settle, or rearranged the whole cell, and is left out. It didn't settle on every site, so a lower one may have been missed."]}, "run_times": {"this_property": ["Our DFT code, r²SCAN single point (58 atoms, 24 k-points): 20 s on 16 vCPUs (Intel Xeon).", "Our DFT code, HSE06 single point with band energies (58 atoms, 12 k-points, bands at 1 k-point): 8.8 min on 32 vCPUs (Intel Xeon).", "Our DFT code, r²SCAN single point with band energies (58 atoms, 30 k-points, bands at 4 k-points): 28 s on 16 vCPUs (Intel Xeon).", "Our DFT code, r²SCAN DFPT Γ-point phonons, permittivity and Born charges with their ground state (58 atoms, 24 k-points, further k-points of its own for the field's response): 7.4 min on 16 vCPUs (Intel Xeon).", "pydefect, finite-size charge corrections, 18 runs: 2 to 3 s each on 4 vCPUs, summing to 40 s.", "Its runs, timed or not, include those on the perfect crystal, and any on an element, but not those behind its hull of competing phases."]}}